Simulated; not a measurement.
{"formula": "La5Ir2In2", "space_group": "Cmce", "property": "plasma frequency and Fermi velocity", "method": {"name": "r²SCAN", "program": "The DFT code and BoltzTraP2 26.3.1", "known_error": "In our tests on 28 metals, its plasma frequencies missed the measured ones by 13% in the median and were mostly too high, most of all in the magnets Fe and FeSn, at 1.7 and 2.6 times the measured."}, "notes": ["BoltzTraP2 interpolated the bands from 1248 irreducible k-points. The sums over the Fermi surface are at 300 K, without spin–orbit coupling. The plasma frequency is Drude's, unscreened. All electrons are taken to have one mean free path λ, which isn't calculated. Correlations that make electrons heavier are left out."], "values": {"plasma_frequency_eV": 2.2, "rms_fermi_velocity_1e5_m_per_s": 2.69, "resistivity_times_mean_free_path_1e-16_ohm_m2": 29.4, "lowest_plasma_frequency_eV": 1.82, "highest_plasma_frequency_eV": 2.57, "resistivity_times_mean_free_path_along_best_axis_1e-16_ohm_m2": 22.5, "resistivity_times_mean_free_path_along_worst_axis_1e-16_ohm_m2": 40.1}, "structure": {"cell": {"a": 16.448, "b": 7.294, "c": 8.887}, "sites": [["La", "4a", 0, 0, 0], ["La", "16g", 0.1184, 0.1533, 0.3214], ["Ir", "8f", 0, 0.1367, 0.6185], ["In", "8d", 0.2141, 0, 0]], "relaxed_in": "r²SCAN", "starting_structure": "a calculated one from the Alexandria database"}, "ground_state": {"method": "r²SCAN", "program": "dft", "energy_above_hull_meV_per_atom": 70, "magnetic_order": "none"}, "notes_on_the_results": {"notes": ["The plasma frequency is 2.57 eV along c, 2.16 along b and 1.82 along a, with a root mean square of 2.20. On their own k-mesh, these sums have 0.76 states per eV and atom at the Fermi level.", "The resistivity times λ is 22.5 × 10⁻¹⁶ Ω m² along c, 30.5 along b and 40.1 along a, with a harmonic mean of 29.4."]}, "run_times": {"this_property": ["r²SCAN single point with band energies, 10 runs (18 atoms, 96 k-points): from 23 s (bands at 83 k-points) to 5.1 min (bands at 320 k-points) on 16 vCPUs, summing to 14 min.", "BoltzTraP2, band interpolation and Boltzmann transport, 5 runs (18 atoms, 11 bands): from 3 s (37 irreducible k-points) to 10 s (1,248 irreducible k-points) on 4 vCPUs (Intel Xeon), summing to 24 s.", "Together these used 3.9 vCPU-hours."]}}